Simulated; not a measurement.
{"film": "amorphous In–Ga–Zn oxide (In:Ga:Zn = 3:1:1)", "defect": "one H in an oxygen vacancy", "series": "Single H atoms in oxygen vacancies in amorphous In–Ga–Zn oxide (In:Ga:Zn = 3:1:1), from site to site", "method": "Plane-wave PAW DFT in our DFT code, at the one k-point (¼, ¼, ¼) and at the film's own fixed lattice. r²SCAN found the structures, with the middle of a smooth cutoff at 330 eV in the searches and then at 540 eV. HSE06, DD-PBE0 and HISS are single points at those structures, at 510 eV. DD-PBE0 has 1/ε∞ = 0.26 of exact exchange, by the film's calculated ε∞, and HISS is a double range-separated hybrid. An even number of electrons was relaxed without spin, and then tested for a lower magnetic state in r²SCAN, but in the hybrids only at saddles with a narrow gap. \"HSE06, relaxed\" is no single point, but has each structure converged again in HSE06. At each charge DFT relaxed starting structures about the site, and for a full shell that stayed there a learned potential proposed more. The lowest form at the site was taken, which needn't be the lowest in the cell. Where hops were searched, it then settled, step by step, into any lower minimum that it reaches with its electrons kept, either over less than 0.2 eV or, if that minimum is no hop away, by a way no higher than its lowest hop. Values are for the settled form unless they say otherwise. Only forms with the H on metal were searched, and a hydroxyl beside trapped electrons may lie lower. Further electrons count as the defect's if a metal within 4.2 Å of the H has a good share of them, so their trap may be a new bond beside it. Some starts at −1 moved metals or an O by 1 to 3 Å to make room for one, and how fast such a form arises is unknown. The learned potential followed up only the first round of those starts, and only where that gave a new or lower form. A formation energy has the Fermi level at the conduction edge, counts O from ½O₂ and H from ½H₂ at rest, and has Kumagai and Oba's correction for a charge's images. A level (q/q′) is the Fermi level at which those charges tie. Levels are counted from the same method's conduction edge in the perfect cell, with its atoms at rest, so a negative one is in the gap and a positive one in the band. That edge is at Γ, from a 2×2×2 mesh. Electrons that spread over more than a quarter of the atoms are the band's, and give no value. Atoms' shares and charges, lengths and harmonic wavenumbers are r²SCAN's. A free energy adds the ideal gas and three modes for each atom that comes or goes, and no other change in the film's vibrations or edges. To see whether the glass itself had relaxed, each full shell's form was undone, with any missing O put back in the best of up to 25 holes. A form one hop away wasn't, and may include such a gain. It's the end of one of the lowest few hops, and others may end lower. In, Ga and Zn count as bonded to O within 2.65, 2.35 and 2.5 Å, and to H within 2.45, 2.2 and 2.25. A bond to O is broken or made if it passes that by 0.15 Å on both sides. Coordinates are in Å from the O, the vacant site, the H or the middle of two H.", "film's_making": "The film is modelled by 8 cubic, periodic and stoichiometric cells of 168 atoms, with no surface and no hydrogen of their own. A learned potential cooled each from a melt, at 10 K/ps from 1,900 to 700 K, at no pressure. r²SCAN relaxed the cells to zero pressure, though a cube keeps a shear stress of about 1 GPa, and aged them: it put a vacancy (neutral, and +2) or a proton at each O, or a hydride beside each metal atom, relaxed, undid that and relaxed again, and kept any form that was over 0.04 eV lower with no O–O or metal–metal bond. A wider search can still find lower ones. A sputtered or ALD film isn't made so, and its structure may differ.", "known_errors": "At 34 sites r²SCAN's search was repeated with twice the effort and another seed. Of their 60 forms, 49 kept their energy within 0.05 eV. Seven came out lower, by up to 0.4 eV (about 30% of r²SCAN's gap), and four higher, by up to 0.75. Forms in five compositions were relaxed again in cells eight times as large, in r²SCAN at the lower cutoff and with no new search. Some bare vacancies then gave their electrons to the band, and fell by 0.4 to 1.5 eV (30% of r²SCAN's gap or more), so the small cell can hold forms that a film wouldn't. They were all three neutral ones whose filled level lay within 0.3 eV of the conduction edge, three of 13 from there to 0.7, and seven of nine at +1 within 0.6, but none of 13 deeper forms. With electrons kept at the defect, 39 levels moved by 0.05 eV (root mean square; 4% of that gap), and 81 formation energies by 0.06, but 20 others, in which more than five atoms move over 0.5 Å, by 0.18 (15%). At the same structures, 16 r²SCAN levels differed in VASP by 0.04 eV, and 40 formation energies by 0.07 (root mean squares; 3 and 5% of the gap). From each method's conduction edge, 29 levels lay on average 0.57 eV higher in r²SCAN than in the RPA with G₀W₀'s edge, and 0.40 higher in HSE06 (19 and 14% of G₀W₀'s gap). DD-PBE0's and HISS's differed from the RPA's by 2 and 5% of it (root mean squares), though their gaps are 17% wider. Those tests were made before starts that rearrange the film were added at −1. With about twice the starts, that form's energy then stayed within 0.05 eV at 11 of 16 sites, fell at two, by up to 0.7 eV (about half of r²SCAN's gap), and rose at three, by up to 0.5. In cells eight times as large, 20 forms with two electrons trapped beside one H were relaxed again too. Five of the nine whose filled level lay over r²SCAN's conduction edge or within 0.3 eV of it gave them to the band, but none of 11 deeper ones. With their electrons kept, their levels moved by 0.05 eV (root mean square; 3% of r²SCAN's gap). ", "lab_check": "We found no measured thermodynamic level or formation energy of this defect in an amorphous film, so those and their trends with composition are unchecked. In crystalline ZnO, r²SCAN makes H on an O site a shallow donor, as is observed. Five of hydrogen's harmonic wavenumbers in crystalline ZnO and In₂O₃ were 5.3% from measured ones in r²SCAN (root mean square, with the stretches' anharmonicity taken out), which just misses our bar of 5%. This defect's two were 8% low and 5% high. HSE06's gap of amorphous InGaZnO₄ is 21% under measured ones, and DD-PBE0's and HISS's are 8 to 9% over.", "cell": {"atoms": "In42 Ga14 Zn14 O98", "side_Å": 13.07, "film's_density_g/cm³": 6.27}, "site": "cell 5, site 99 (In3Zn), an O that was chosen at random, apart from its cell's others", "that_O_in_the_perfect_film": {"its_metals_(and_how_many_O_each_has)": "Zn at 2.10 Å (4 O), In at 2.10 Å (5 O), In at 2.18 Å (5 O), In at 2.24 Å (6 O)", "Bader_charge_e": -1.27, "electron's_potential_energy_over_the_mean_at_O_eV": 0.24, "atoms_within_3.5_Å_xyz": "O 0.00 0.00 0.00; Zn -0.13 -1.58 1.38; In 2.05 0.46 0.07; In -0.63 1.71 1.20; In -0.05 -1.53 -1.63; O 1.26 1.34 1.99; O 0.56 -2.69 0.00; O 2.04 -0.46 -1.87; O -2.17 -1.38 -1.14; Ga -2.60 0.43 -1.06; O -2.58 1.21 0.58; O -1.72 -1.00 2.30; O -1.58 1.29 -2.31"}, "cell's_gap_eV": {"r²SCAN": 1.24, "HSE06": 2.33, "DD-PBE0": 3.11, "HISS": 3.23, "HSE06, relaxed": 2.39}, "calculated_static_permittivity_in_the_correction": 13.9, "charges": [{"charge": "+1", "starting_structures": "28, of which 1 gave electrons to the conduction band", "hydrogen_is": "H on metal", "hydrogen": [{"nearest_O_Å": 2.415, "its_metals": "In at 1.83 Å (4 O), In at 2.09 Å (4 O)", "Bader_charge_e": -0.41}], "from_the_chosen_site_Å": 1.69, "film's_change": {"furthest_move": "O by 1.11 Å", "move_over_0.5_Å": "1 O", "bonds_made": "1 Zn–O"}, "atoms_within_3.5_Å_xyz": "H 0.00 0.00 0.00; In -1.02 0.30 1.50; In 1.67 -1.11 0.55; O 0.39 0.88 -2.22; O 0.34 -1.19 2.21; O -1.90 -0.33 -1.85; O 1.49 -2.04 -1.31; O 2.81 0.60 0.31; In 1.99 1.72 -1.20; O -0.60 2.36 1.73; O -2.91 -0.47 1.01; Ga -1.38 1.54 -2.41; Ga -3.04 -1.14 -0.66; O -1.96 2.62 -0.98; In -0.46 -3.22 -1.28", "H's_wavenumbers_cm⁻¹": [1427, 942, 515], "formation_energy_eV": {"r²SCAN": 2.53, "HSE06": 2.47, "DD-PBE0": 2.83, "HISS": 3.06, "HSE06, relaxed": 2.5}, "of_which_the_images'_correction_in_r²SCAN_eV": 0.1, "a_lower_form_one_hop_away": {"hop": "H moves among the metals", "barrier_in_r²SCAN_eV": 0.7, "formation_energy_eV": {"r²SCAN": 2.41, "HSE06": 2.42, "DD-PBE0": 2.77, "HISS": 3.04, "HSE06, relaxed": 2.45}}, "to_add_for_a_free_energy_eV": {"for its O, against 0.2 bar of O₂": {"100 °C": -0.39}, "for its H, against 0.05 bar of H₂": {"100 °C": 0.29, "250 °C": 0.41}, "note": "Those two gases can't be in equilibrium together. In H₂, water sets a far lower potential for O, which wasn't calculated."}}, {"charge": "0", "starting_structures": "2, of which 2 gave electrons to the conduction band", "no_form": "r²SCAN found none here, and the hybrids weren't tried."}, {"charge": "−1", "starting_structures": "82, of which 62 gave electrons to the conduction band, 2 trapped their charge elsewhere in the film and 3 went to another place or bonding", "hydrogen_is": "H on metal", "hydrogen": [{"nearest_O_Å": 2.493, "its_metals": "In at 1.85 Å (5 O), In at 2.10 Å (4 O)", "Bader_charge_e": -0.48}], "trapped_electrons": {"of_the_highest_filled_level": "In with 4 O has 18% (and gains 0.57 e), Ga with 3 O has 17% (and gains 0.53 e)", "closest_of_those_metals": "In–Ga at 2.60 Å, against 4.28 in the perfect film"}, "from_the_chosen_site_Å": 0.56, "film's_change": {"furthest_move": "Ga by 1.42 Å", "move_over_0.5_Å": "2 Ga and 3 O", "bonds_broken": "4 Ga–O", "bonds_made": "2 Ga–O and 2 Zn–O"}, "atoms_within_3.5_Å_xyz": "H 0.00 0.00 0.00; In -0.13 -1.52 -1.06; In 1.98 0.47 0.53; O 0.76 0.64 2.29; O 2.08 -0.49 -1.32; Zn -0.01 -1.41 2.12; In -0.72 2.00 1.55; O 0.60 -2.49 0.68; O -2.24 -1.44 -0.51; O -1.86 1.31 -1.69; Ga -2.80 0.32 -0.43; Ga -0.82 2.67 -0.96; O -0.06 -0.70 -3.07; O -2.72 1.09 1.18; O 0.72 2.40 -1.93", "H's_wavenumbers_cm⁻¹": [1406, 903, 660], "trapped_electrons'_Kohn–Sham_level_eV": {"r²SCAN": 0.29, "HSE06": -0.17, "DD-PBE0": -0.88, "HISS": -0.62, "HSE06, relaxed": -0.33}, "formation_energy_eV": {"r²SCAN": 4.73, "HSE06": 4.25, "DD-PBE0": 3.93, "HISS": 4.12, "HSE06, relaxed": 4.2}, "of_which_the_images'_correction_in_r²SCAN_eV": 0.09, "to_add_for_a_free_energy_eV": {"for its O, against 0.2 bar of O₂": {"100 °C": -0.39}, "for its H, against 0.05 bar of H₂": {"100 °C": 0.3}, "note": "Those two gases can't be in equilibrium together. In H₂, water sets a far lower potential for O, which wasn't calculated."}}], "level_(+1/−1)_from_the_conduction_edge_eV": {"r²SCAN": 1.1, "HSE06": 0.89, "DD-PBE0": 0.55, "HISS": 0.53, "HSE06, relaxed": 0.85}, "that_level_with_the_lower_forms_one_hop_away_eV": {"r²SCAN": 1.16, "HSE06": 0.92, "DD-PBE0": 0.58, "HISS": 0.54, "HSE06, relaxed": 0.88}, "stable_charge_at_the_conduction_edge,_before_any_hop": {"r²SCAN": "+1", "HSE06": "+1", "DD-PBE0": "+1", "HISS": "+1", "HSE06, relaxed": "+1"}, "those_methods_agree_on_it": true, "formation_energy_of_this_site's_vacancy_with_no_H,_before_any_settling_elsewhere,_by_charge_eV": {"+2": {"r²SCAN": 2.13, "HSE06": 2.27, "DD-PBE0": 2.98, "HISS": 3.33, "HSE06, relaxed": 2.32}, "0": {"r²SCAN": 3.31, "HSE06": 3.04, "DD-PBE0": 3.07, "HISS": 3.41, "HSE06, relaxed": 3.01}}, "energy_of_filling_it_from_H₂,_for_each_H,_with_electrons_at_the_conduction_edge_eV": {"from charge 0 to +1": {"r²SCAN": -0.79, "HSE06": -0.57, "DD-PBE0": -0.24, "HISS": -0.35, "HSE06, relaxed": -0.51}, "from charge +2 to +1": {"r²SCAN": 0.4, "HSE06": 0.2, "DD-PBE0": -0.16, "HISS": -0.27, "HSE06, relaxed": 0.18}}, "notes": ["At charge −1, in r²SCAN and HSE06, the highest filled level lies over the conduction edge or within 0.3 eV of it, so in a larger cell the band may take its electrons.", "At charge −1, a start whose charge was trapped further off, and so doesn't count as this defect's, lay 0.2 eV lower in the search.", "At charge −1, the film doesn't go back once the defect is undone, but in r²SCAN stays 0.15 eV over where it began."], "note_on_the_runs": "A run of rough relaxations has up to four, with the time of all and the steps of the longest.", "run_times": ["rough r²SCAN relaxations of a search, in our DFT code, 15 runs (168 atoms): 42 to 534 s each on 8 vCPUs (AMD EPYC).", "relaxations with a learned potential, and not DFT, 2 runs (168 atoms): 6 to 7 s each on one shared H100.", "rough r²SCAN relaxations of a search, in our DFT code, 26 runs (168 atoms): 104 to 2,788 s each on 4 vCPUs (AMD EPYC, Intel Xeon).", "r²SCAN relaxation and single point, in our DFT code, 4 runs (168 atoms): 257 to 392 s each on 8 vCPUs (AMD EPYC, Intel Xeon).", "single points in HSE06, DD-PBE0, HISS, with the search for lower states, in our DFT code, 2 runs (168 atoms): 41 to 45 s each on one H200.", "HSE06 relaxation and single point, in our DFT code, 2 runs (168 atoms): 20 to 28 s each on one H200.", "r²SCAN force constants by finite differences, in our DFT code, 3 runs (168 atoms): 239 to 382 s each on 8 vCPUs (AMD EPYC, Intel Xeon).", "single points in HSE06, DD-PBE0, HISS, with the search for lower states, in our DFT code (168 atoms): 46 s on one H100.", "HSE06 relaxation and single point, in our DFT code (168 atoms): 26 s on one H100.", "the molecule O₂ in each method, in our DFT code (2 atoms): 46 s on one H200.", "the molecule H₂ in each method, in our DFT code (2 atoms): 46 s on one H200.", "single points in r²SCAN, HSE06, DD-PBE0, HISS, with the search for lower states, in our DFT code (168 atoms): 120 s on one H200.", "single points in HSE06, with the search for lower states, in our DFT code (168 atoms): 38 s on one H200."]}